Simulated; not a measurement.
{"step": "Al(hfac)(CH3)2* → Al(hfac)(CH3)* + CH3*", "abbreviations": {"hfac": "hexafluoroacetylacetonate, C5HO2F6"}, "face": "θ-CuAl₂(001)", "about": "Part of a network of reactions for the thermal atomic layer deposition of CuAl2 on itself. The slab was cut from the crystal at rev-vdW-DF2's lattice (a = 6.044, c = 4.870 Å), and is 7.1 Å thick, with its lowest 55% of atoms held and Al outermost. In rev-vdW-DF2 it had the lowest surface energy of 29 endings of 9 low-index faces that aren't polar, each in its smallest cell, at chemical potentials midway between those of the film's equilibria with its two neighbouring solids. In rev-vdW-DF2's tests of this slab with Cl, CO and an adatom, a finer k-mesh than the energies' moved an energy of adsorption by up to 0.07 eV (5.8%), a wider cell (where the site was the same) by 0.02 eV (1.8%), and more held layers by 0.10 eV (8.0%), where the percentages are of those energies' mean size. The film is taken to be this form of the crystal, though it may grow in another, or be amorphous.", "method": "Plane-wave PAW DFT in our DFT code. rev-vdW-DF2 made the structures and vibrations, from starts that learned potentials proposed, and r²SCAN+rVV10, optB88-vdW and RPBE are single points on those structures. optB88-vdW is close kin to rev-vdW-DF2, so their agreement shows little, and RPBE has no dispersion, so it binds large fragments too weakly. A star marks what is adsorbed. Each fragment is alone in its cell on a clean face, where a film that grows is crowded and rough. Energies are electronic, with no zero-point energy unless they say so. The slab is Al80Cu30, with its lowest 60 atoms held, in a cell of 1.83 nm² by 25 Å, with a dipole correction. Its k-mesh is 2×2 shifted for structures and 3×3 for energies, which are extrapolated from a Gaussian smearing of 0.2 eV. Each energy had a search for lower electronic states. rev-vdW-DF2's also tested for a magnet, and the other methods have spin only where it found one. Wavenumbers are with the slab held still, so by the reduced mass the stretch of a bond to one of its atoms is too low, by up to about half where that atom is much the lighter. Reactants and products are each at their lowest found, and apart, from runs that aren't among those timed here. Free molecules and solids were relaxed in rev-vdW-DF2 too, in cells and meshes of their own, and each method has one cutoff for them and the slab. Atoms count as bonded within 1.22 times the sum of their covalent radii plus 0.1 Å, and hollows of different stacking aren't told apart.", "search": "The learned potential PET-MAD began 18 scans and 40 guesses with the bonds half made, and refined the lowest, which it also tried at 24 other places. Another learned potential climbed from 32 copies of the lowest tops. DFT tried 3 of the lowest paths, and a lower one may exist. Moves between sites and conformers are taken to be faster than the step. One calculator jumped between all these structures, which is the likely cause of any warning on its trajectory's energy.", "known_errors": ["Against 15 barriers of small molecules on Ru, Rh, Ir and NiAl, derived from measurements (three are those of functionals that match molecular beams, one of them RPBE), the mean absolute error was 0.41 eV (46% of the mean size) in rev-vdW-DF2, 0.50 (55%) in r²SCAN+rVV10, 0.35 (39%) in optB88-vdW and 0.16 (18%) in RPBE. On average rev-vdW-DF2 put the 7 from the gas 0.56 eV (77%) too low, the 5 splittings on the surface 0.29 eV (31%) too low and the 3 recombinations 0.28 eV (22%) too high. In rev-vdW-DF2, 29 differences between them of over 0.2 eV (0.87 on average) were 58% off, and 86% had the right sign. So rev-vdW-DF2 missed our pass mark (0.2 eV and 25%, with differences under 50% off and 85% right in sign). RPBE met it. Trends between faces are barely tested. No measured case had a halogen, a precursor or a large ligand, or was on Mo or a silicide.", "In all 26 whole reactions that were checked against tabulated enthalpies (of metal halides, carbonyls and RuO₄), all four methods put the way from the gaseous precursor to the film too far uphill, by a mean 1.6 to 1.9 eV a molecule (47% to 57% of the mean size). Their spread doesn't show this error, and how it's shared among the steps is unknown.", "A random 162 steps were searched again on PET-MAD alone, about three times as hard and from another seed. In rev-vdW-DF2 its top was over 0.1 eV lower (about 14% of a typical barrier) in 24, and that much higher in 11. Only 10 of the lower ones were converged saddles that lead to the products, and those were at most 0.5 eV lower.", "As a test of the program alone, VASP made r²SCAN+rVV10 single points on the same structures for 1099 steps of smaller fragments without spin. Its barriers differed from our DFT code's by a mean 0.004 eV (0.6% of their mean size), and by at most 0.03."], "outcome": "The top is a saddle that was converged on DFT's forces, with a negative curvature along its mode. DFT relaxations from its two sides gave the structures before and after it. Those could stop at 0.05 eV/Å, so either may be a shelf and no true minimum.", "top_above_the_reactants_eV": {"rev-vdW-DF2": 0.49, "r²SCAN+rVV10": 0.3, "optB88-vdW": 0.56, "RPBE": 0.66, "range": "0.36 eV, 72% of their mean size (0.26 eV without RPBE)"}, "top_above_the_free_molecule_eV": {"rev-vdW-DF2": -2.01, "r²SCAN+rVV10": -2.31, "optB88-vdW": -2.2, "RPBE": 0.05, "range": "2.36 eV, 144% of their mean size (0.30 eV without RPBE)", "signs": "differ, but only by RPBE's"}, "reaction_energy_eV": {"rev-vdW-DF2": -0.25, "r²SCAN+rVV10": -0.23, "optB88-vdW": -0.3, "RPBE": -0.34, "range": "0.11 eV, 39% of their mean size (0.07 eV without RPBE)", "signs": "agree"}, "rates": {"about": "By transition-state theory, at kT/h over the highest in free energy of the top and the two sides, with no tunnelling, diffusion or count of equivalent paths. Where two fragments meet, a constant is per site, and is to be multiplied by both coverages. The adsorbate's atoms vibrate harmonically on a rigid slab, with imaginary modes and those under 50 cm⁻¹ raised to that, which understates the entropy of what is loosely bound.", "°C": [200, 300, 400], "forward": {"rev-vdW-DF2_zero_point_change_to_the_top_eV": -0.01, "rev-vdW-DF2_prefactor_over_the_top_at_300_°C_per_s": "2.9e+12", "log10_rate_constant_per_s": {"rev-vdW-DF2": [7.3, 8.3, 8.9], "r²SCAN+rVV10": [9.4, 9.9, 10.3], "optB88-vdW": [6.6, 7.7, 8.4], "RPBE": [5.5, 6.8, 7.6], "range": [3.9, 3.1, 2.7], "range_without_RPBE": [2.8, 2.2, 1.9]}}, "backward": {"rev-vdW-DF2_zero_point_change_to_the_top_eV": 0.05, "rev-vdW-DF2_prefactor_over_the_top_at_300_°C_per_s": "3.8e+11", "log10_rate_constant_per_s": {"rev-vdW-DF2": [3.1, 4.6, 5.6], "r²SCAN+rVV10": [5.4, 6.4, 7.2], "optB88-vdW": [1.9, 3.6, 4.7], "RPBE": [0.4, 2.3, 3.7], "range": [5.0, 4.1, 3.5], "range_without_RPBE": [3.5, 2.8, 2.5]}}, "from_the_gas": {"about": "Of an ideal gas that is trapped at every collision, and then either leaves or takes this step, on 15 sites a nm².", "collisions_per_site_and_s_at_10_Pa": [5000.0, 4500.0, 4200.0], "log10_chance_per_collision": {"rev-vdW-DF2": [0.0, 0.0, 0.0], "r²SCAN+rVV10": [0.0, 0.0, 0.0], "optB88-vdW": [0.0, 0.0, 0.0], "RPBE": [-8.5, -8.4, -8.2], "range": [8.5, 8.4, 8.2], "range_without_RPBE": [0.0, 0.0, 0.0]}}}, "in_rev-vdW-DF2": {"apart": {"Al(hfac)(CH3)2*": "O to 1 Al (×2); C to 1 Al", "Al(hfac)(CH3)*": "O to 1 Al (×2); C to 1 Al (×2)", "CH3*": "C to 1 Al"}, "along_the_path": {"before": {"eV_against_the_top_on_the_structures_mesh": -0.16, "parting_Al1–C6_Å": 2.1, "bonded": "Al to 3 Al and 1 Cu; C to 1 Al (×2); O to 2 Al; O to 1 Al"}, "top": {"eV_against_the_top_on_the_structures_mesh": 0.0, "parting_Al1–C6_Å": 2.74, "bonded": "Al to 4 Al and 1 Cu; C to 1 Al (×2); O to 2 Al; O to 1 Al"}, "after": {"eV_against_the_top_on_the_structures_mesh": -0.05, "parting_Al1–C6_Å": 3.33, "bonded": "Al to 3 Al and 1 Cu; C to 1 Al (×2); O to 2 Al; O to 1 Al"}}, "at_the_top": {"bonds_to_the_slab_Å": {"Al1–Cu(s)": [2.49], "Al1–Al(s)": [2.77, 2.87, 2.91, 2.93], "C6–Al(s)": [2.05], "O10–Al(s)": [1.86, 1.97], "C11–Al(s)": [2.14], "O15–Al(s)": [1.94]}, "own_bonds_Å": {"Al1–C2": 1.96, "O10–C11": 1.48, "C11–C12": 1.48, "C12–C14": 1.34, "Al1–O15": 1.88, "C14–O15": 1.38, "C14–C16": 1.5, "C16–F17": 1.35, "C16–F18": 1.35, "C16–F19": 1.38, "C11–C20": 1.52, "C20–F21": 1.36, "C20–F22": 1.36, "C20–F23": 1.36}, "bader_charge_e": -2.32, "bader_charges_e": {"Al1": 1.84, "C2": -0.7, "C6": -0.75, "O10": -1.41, "C11": -0.05, "C12": -0.01, "C14": 0.5, "O15": -1.46, "C16": 1.72, "F17": -0.63, "F18": -0.63, "F19": -0.64, "C20": 1.7, "F21": -0.67, "F22": -0.64, "F23": -0.62}, "work_function_eV": {"clean": 4.06, "with_it": 4.27}, "d_band_centre_of_the_bonded_atoms_when_clean_eV": -3.81, "largest_move_of_a_slab_atom_Å": 0.43, "wavenumbers_cm-1": "103i 30 38 43 55 60 88 96 121 122 141 156 162 176 191 193 203 215 231 276 282 302 337 366 416 420 438 461 474 501 517 555 558 587 614 624 638 646 661 663 686 731 777 842 855 931 985 1031 1050 1080 1101 1136 1168 1169 1174 1259 1301 1379 1390 1393 1406 1650 2909 2933 2978 3014 3018 3024 3102", "structure_Å": "Al1 0.00 0.00 1.66; C2 -0.74 0.79 3.30; H3 -0.38 1.82 3.43; H4 -0.44 0.20 4.18; H5 -1.84 0.82 3.26; C6 -1.25 -2.32 2.43; H7 -0.28 -2.18 2.94; H8 -2.02 -1.78 3.00; H9 -1.45 -3.40 2.54; O10 1.38 -3.37 1.25; C11 2.63 -3.66 1.97; C12 3.07 -2.53 2.80; H13 3.87 -2.74 3.51; C14 2.58 -1.28 2.78; O15 1.65 -0.87 1.86; C16 3.16 -0.17 3.62; F17 2.20 0.63 4.13; F18 3.90 -0.65 4.65; F19 4.00 0.65 2.89; C20 2.38 -4.82 2.94; F21 1.77 -5.89 2.36; F22 3.55 -5.25 3.46; F23 1.58 -4.47 3.99; Cu(s) -0.16 -0.32 -0.81; Al(s) -2.05 1.21 -0.02; Al(s) 1.44 1.64 -0.05; Al(s) -1.57 -2.14 0.42; Al(s) 1.67 -1.77 0.14; Al(s) 0.70 -4.54 -0.02; Al(s) 3.91 -3.97 0.29"}}, "notes": ["Whatever has over nine atoms other than H is in a wider cell than the rest. Each energy is taken against its own cell's clean slab.", "No barrier was sought between the gas and its adsorbed state."], "run_times": ["a search for a fragment's poses with the learned potential PET-MAD (133 atoms): 1,391 s on 16 vCPUs (AMD EPYC).", "a search for a step's saddles with the learned potential PET-MAD (133 atoms): 2,213 s on 16 vCPUs (AMD EPYC).", "rev-vdW-DF2 search for a saddle and its ends in our DFT code, with the learned potential PET-MAD choosing the steps, 2 runs (133 atoms): 540 to 1,312 s each on 16 vCPUs (AMD EPYC).", "rev-vdW-DF2 relaxation of a slab in our DFT code (110 atoms): 31 s on 16 vCPUs (AMD EPYC).", "rev-vdW-DF2 single point on a slab in our DFT code, with a search for lower electronic states, 3 runs (110 to 133 atoms): 31 to 253 s each on 16 vCPUs (AMD EPYC).", "r²SCAN+rVV10 single point on a slab in our DFT code, with a search for lower electronic states, 2 runs (110 to 133 atoms): 165 to 344 s each on 16 vCPUs (AMD EPYC).", "optB88-vdW single point on a slab in our DFT code, with a search for lower electronic states, 2 runs (110 to 133 atoms): 66 to 130 s each on 16 vCPUs (AMD EPYC).", "RPBE single point on a slab in our DFT code, with a search for lower electronic states, 2 runs (110 to 133 atoms): 41 to 113 s each on 16 vCPUs (AMD EPYC).", "searches for saddles and their ends with a learned potential, and not DFT (133 atoms): 39 s on one shared H100.", "rev-vdW-DF2 force constants of an adsorbate by finite differences in our DFT code, 4 runs (133 atoms): 1,012 to 1,339 s each on 16 vCPUs (AMD EPYC, Intel Xeon)."]}